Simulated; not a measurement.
{"film": "amorphous In–Ga oxide (In:Ga = 1:5)", "defect": "two H in an oxygen vacancy", "method": "Plane-wave PAW DFT in our DFT code, at the one k-point (¼, ¼, ¼) and at the film's own fixed lattice. r²SCAN found the structures, with the middle of a smooth cutoff at 330 eV in the searches and then at 540 eV. HSE06, DD-PBE0 and HISS are single points at those structures, at 510 eV. DD-PBE0 has 1/ε∞ = 0.298 of exact exchange, by the film's calculated ε∞, and HISS is a double range-separated hybrid. An even number of electrons was relaxed without spin, and then tested for a lower magnetic state in r²SCAN, but in the hybrids only at saddles with a narrow gap. \"HSE06, relaxed\" is no single point, but has each structure converged again in HSE06. At each charge DFT relaxed starting structures about the site, and for a full shell that stayed there a learned potential proposed more. The lowest form at the site was taken, which needn't be the lowest in the cell. Where hops were searched, it then settled, step by step, into any lower minimum that it reaches with its electrons kept, either over less than 0.2 eV or, if that minimum is no hop away, by a way no higher than its lowest hop. Values are for the settled form unless they say otherwise. At charge 0 only forms with both H on metals were searched, and others may lie lower. At +2, which was searched less widely, the pair is H₂, or one H on metal with a hydroxyl near it. A formation energy has the Fermi level at the conduction edge, counts O from ½O₂ and H from ½H₂ at rest, and has Kumagai and Oba's correction for a charge's images. A level (q/q′) is the Fermi level at which those charges tie. Levels are counted from the same method's conduction edge in the perfect cell, with its atoms at rest, so a negative one is in the gap and a positive one in the band. A hop moves an O or H by over 1.5 Å to another site, or changes what an H is bonded to. It keeps any trapped electrons at every minimum and saddle on its way, and in r²SCAN has a barrier back of at least 0.15 eV. Its barrier is r²SCAN's highest saddle over the start, with no zero-point energy or correction for images. Where it has several, those within 0.1 eV of that one were tested too, and some lower ones, as where its prefactor is large. Its rate adds the waiting time over any of them that lengthens the wait by a quarter or more in some method. An untested one may still be the slowest. A rate is along that one way, and counts no time in any minimum but the start. A hop's end may fall further. A single hop may be undone, so these aren't the activation energies of diffusion. Rates are from harmonic transition-state theory with quantum modes and no thermal expansion, times Skodje and Truhlar's tunnelling factor for a parabolic barrier. A prefactor is one saddle's rate divided by exp(−barrier/kT), so it includes the zero-point energy, which the barrier leaves out. Every method's rate has r²SCAN's prefactor, in which any other mode within 15 cm⁻¹ of zero counts as 15. A site that has no such form, as one that traps nothing, has no value. A hop is a site's lowest of its sort in r²SCAN, even where the defect would sooner ionise. A site has no value where none of that sort was converged, and may have none where its search suggests a lower one, so those that have one needn't be typical. Nor has it one in a method in which the hop is shallow, with a filled level at its start or a counted saddle over the conduction edge or within 0.3 eV of it. Two sites of a cell that give the same values, as where they lead to one form, count once. Each quantity is over the sites that have it in all the methods shown, and a method that lacks over a fifth of its sites isn't shown. Sites are grouped by the metals about the vacant site, the hydroxyl's O or the hydride, and for a level about the O that was taken out.", "film's_making": "The film is modelled by 8 cubic, periodic and stoichiometric cells of 180 atoms, with no surface and no hydrogen of their own. A learned potential cooled each from a melt, at 10 K/ps from 1,900 to 700 K, at no pressure. r²SCAN relaxed the cells to zero pressure, though a cube keeps a shear stress of about 1 GPa, and aged them: it put a vacancy (neutral, and +2) or a proton at each O, or a hydride beside each metal atom, relaxed, undid that and relaxed again, and kept any form that was over 0.04 eV lower with no O–O or metal–metal bond. A wider search can still find lower ones. A sputtered or ALD film isn't made so, and its structure may differ.", "known_errors": {"levels": "At 34 sites r²SCAN's search was repeated with twice the effort and another seed. Of their 60 forms, 49 kept their energy within 0.05 eV. Seven came out lower, by up to 0.4 eV (about 30% of r²SCAN's gap), and four higher, by up to 0.75. Forms in five compositions were relaxed again in cells eight times as large, in r²SCAN at the lower cutoff and with no new search. Some bare vacancies then gave their electrons to the band, and fell by 0.4 to 1.5 eV (30% of r²SCAN's gap or more), so the small cell can hold forms that a film wouldn't. They were all three neutral ones whose filled level lay within 0.3 eV of the conduction edge, three of 13 from there to 0.7, and seven of nine at +1 within 0.6, but none of 13 deeper forms. With electrons kept at the defect, 39 levels moved by 0.05 eV (root mean square; 4% of that gap), and 81 formation energies by 0.06, but 20 others, in which more than five atoms move over 0.5 Å, by 0.18 (15%). At the same structures, 16 r²SCAN levels differed in VASP by 0.04 eV, and 40 formation energies by 0.07 (root mean squares; 3 and 5% of the gap). From each method's conduction edge, 29 levels lay on average 0.57 eV higher in r²SCAN than in the RPA with G₀W₀'s edge, and 0.40 higher in HSE06 (19 and 14% of G₀W₀'s gap). DD-PBE0's and HISS's differed from the RPA's by 2 and 5% of it (root mean squares), though their gaps are 17% wider.", "hops": "At 34 sites r²SCAN's search was repeated with twice the effort and another seed. Of their 50 lowest barriers, 37 stayed within 0.05 eV. The rest moved by a median of 24%, and three several-fold, mostly as the defect began in another form. At the full cutoff and with opposite finite differences, 12 hops' r²SCAN prefactors moved by 0.08 of a decade (root mean square; 20%), but the harmonic approximation itself wasn't tested. Converged again in cells eight times as large, in r²SCAN at the lower cutoff, 61 barriers moved by 0.10 eV (root mean square; 12% of their mean), and most where the defect rearranges the film widely. Nine more had saddles whose filled level lay over r²SCAN's conduction edge or within 0.3 eV of it, and at least four of those ionised. Even with their electrons kept at the defect, the nine fell by 25% on average (17% in HSE06 at those structures), and two by over 75%. At the same structures, 31 r²SCAN barriers differed in VASP by 0.05 eV (root mean square; 6%). Against the RPA at the same structures, 36 barriers of defects with H were on average 12% lower in r²SCAN, and 7 to 8% in HSE06 and DD-PBE0, while HISS's scattered by 12%. For 24 of bare vacancies, the root mean square difference was 5% in HSE06 and DD-PBE0, 10% in r²SCAN and 14% in HISS."}, "lab_check": {"levels": "We found no measured thermodynamic level or formation energy of this defect in an amorphous film, so those and their trends with composition are unchecked. HSE06's gap of amorphous InGaZnO₄ is 21% under measured ones, and DD-PBE0's and HISS's are 8 to 9% over.", "hops": "We found no measured barrier or rate that is known to be this defect's, so these values are unchecked. Models of films' anneals and transistors' drift that were built on like calculations have missed their tests against measurements."}, "density_g/cm³": 5.5, "sites": "8 in 8 cells, each chosen at random, apart from its cell's others", "of_which_are_in_a_lower_form_of_their_cell,_to_which_the_defect_led,_and_needn't_be_typical": 1, "mean_gap_eV": {"r²SCAN": 2.0, "HSE06": 3.12, "DD-PBE0": 4.31, "HISS": 4.12, "HSE06, relaxed": 3.14}, "sites_that_trap_no_further_electrons_in_r²SCAN,_which_alone_searched_them": 0, "other_sites_by_their_stable_charge_at_the_conduction_edge,_before_any_hop": {"r²SCAN": {"+2": 7, "0": 1}, "HSE06": {"+2": 6, "0": 2}, "DD-PBE0": {"0": 8}, "HISS": {"0": 8}, "HSE06, relaxed": {"+2": 6, "0": 2}}, "the level (+2/0) from the conduction edge, in eV": {"sites": 8, "mean": {"r²SCAN": 0.27, "HSE06": 0.07, "DD-PBE0": -0.43, "HISS": -0.31, "HSE06, relaxed": 0.04}, "standard_deviation": {"r²SCAN": 0.23, "HSE06": 0.21, "DD-PBE0": 0.2, "HISS": 0.2, "HSE06, relaxed": 0.21}, "least": {"r²SCAN": -0.09, "HSE06": -0.25, "DD-PBE0": -0.74, "HISS": -0.61, "HSE06, relaxed": -0.27}, "most": {"r²SCAN": 0.62, "HSE06": 0.41, "DD-PBE0": -0.1, "HISS": -0.02, "HSE06, relaxed": 0.39}}, "the level (+2/0) from the conduction edge once each charge has made the most downhill of its lowest few hops, if any, in eV": {"sites": 8, "mean": {"r²SCAN": 0.25, "HSE06": 0.05, "DD-PBE0": -0.44, "HISS": -0.33, "HSE06, relaxed": 0.03}, "standard_deviation": {"r²SCAN": 0.24, "HSE06": 0.24, "DD-PBE0": 0.23, "HISS": 0.22, "HSE06, relaxed": 0.24}, "least": {"r²SCAN": -0.09, "HSE06": -0.3, "DD-PBE0": -0.78, "HISS": -0.65, "HSE06, relaxed": -0.33}, "most": {"r²SCAN": 0.62, "HSE06": 0.41, "DD-PBE0": -0.1, "HISS": -0.02, "HSE06, relaxed": 0.39}}, "the formation energy at charge +2, in eV": {"sites": 8, "mean": {"r²SCAN": 3.67, "HSE06": 3.95, "DD-PBE0": 4.98, "HISS": 4.96, "HSE06, relaxed": 4.01}, "standard_deviation": {"r²SCAN": 0.5, "HSE06": 0.48, "DD-PBE0": 0.48, "HISS": 0.5, "HSE06, relaxed": 0.49}, "least": {"r²SCAN": 3.01, "HSE06": 3.3, "DD-PBE0": 4.31, "HISS": 4.28, "HSE06, relaxed": 3.33}, "most": {"r²SCAN": 4.54, "HSE06": 4.83, "DD-PBE0": 5.85, "HISS": 5.79, "HSE06, relaxed": 4.91}}, "the formation energy at charge 0, in eV": {"sites": 8, "mean": {"r²SCAN": 4.2, "HSE06": 4.1, "DD-PBE0": 4.12, "HISS": 4.34, "HSE06, relaxed": 4.1}, "standard_deviation": {"r²SCAN": 0.21, "HSE06": 0.21, "DD-PBE0": 0.2, "HISS": 0.24, "HSE06, relaxed": 0.21}, "least": {"r²SCAN": 3.99, "HSE06": 3.83, "DD-PBE0": 3.83, "HISS": 3.97, "HSE06, relaxed": 3.83}, "most": {"r²SCAN": 4.61, "HSE06": 4.53, "DD-PBE0": 4.55, "HISS": 4.71, "HSE06, relaxed": 4.53}}, "the energy of filling the same site's vacancy from H₂, from charge 0 to 0, for each H and with electrons at the conduction edge, in eV": {"sites": 7, "mean": {"r²SCAN": 0.03, "HSE06": 0.06, "DD-PBE0": 0.03, "HISS": -0.02, "HSE06, relaxed": 0.06}, "standard_deviation": {"r²SCAN": 0.1, "HSE06": 0.09, "DD-PBE0": 0.09, "HISS": 0.13, "HSE06, relaxed": 0.09}, "least": {"r²SCAN": -0.14, "HSE06": -0.1, "DD-PBE0": -0.14, "HISS": -0.2, "HSE06, relaxed": -0.1}, "most": {"r²SCAN": 0.16, "HSE06": 0.17, "DD-PBE0": 0.14, "HISS": 0.18, "HSE06, relaxed": 0.16}}, "the energy of filling the same site's vacancy from H₂, from charge +2 to 0, for each H and with electrons at the conduction edge, in eV": {"sites": 6, "mean": {"r²SCAN": -0.05, "HSE06": -0.26, "DD-PBE0": -0.78, "HISS": -0.71, "HSE06, relaxed": -0.29}, "standard_deviation": {"r²SCAN": 0.44, "HSE06": 0.45, "DD-PBE0": 0.44, "HISS": 0.42, "HSE06, relaxed": 0.46}, "least": {"r²SCAN": -0.6, "HSE06": -0.81, "DD-PBE0": -1.3, "HISS": -1.19, "HSE06, relaxed": -0.85}, "most": {"r²SCAN": 0.63, "HSE06": 0.41, "DD-PBE0": -0.14, "HISS": -0.12, "HSE06, relaxed": 0.39}}, "the barrier of the lowest hop found at charge 0 (H moves among the metals), in eV": {"sites": 8, "mean": {"r²SCAN": 0.99, "HSE06": 0.99, "DD-PBE0": 1.01, "HISS": 1.07, "HSE06, relaxed": 0.99}, "standard_deviation": {"r²SCAN": 0.38, "HSE06": 0.38, "DD-PBE0": 0.38, "HISS": 0.4, "HSE06, relaxed": 0.38}, "least": {"r²SCAN": 0.55, "HSE06": 0.53, "DD-PBE0": 0.54, "HISS": 0.59, "HSE06, relaxed": 0.53}, "most": {"r²SCAN": 1.56, "HSE06": 1.63, "DD-PBE0": 1.67, "HISS": 1.82, "HSE06, relaxed": 1.64}}, "the barrier of the lowest hop found at charge 0 (from two H on metals to one H on metal and a hydroxyl), in eV": {"sites": 8, "mean": {"r²SCAN": 1.16, "HSE06": 1.2, "DD-PBE0": 1.25, "HISS": 1.36, "HSE06, relaxed": 1.2}, "standard_deviation": {"r²SCAN": 0.36, "HSE06": 0.33, "DD-PBE0": 0.3, "HISS": 0.25, "HSE06, relaxed": 0.33}, "least": {"r²SCAN": 0.73, "HSE06": 0.87, "DD-PBE0": 0.96, "HISS": 1.1, "HSE06, relaxed": 0.87}, "most": {"r²SCAN": 1.76, "HSE06": 1.74, "DD-PBE0": 1.74, "HISS": 1.81, "HSE06, relaxed": 1.75}}, "the barrier of the lowest hop found at charge 0 (from two H on metals to H₂), in eV": {"sites": 7, "mean": {"r²SCAN": 1.45, "HSE06": 1.54, "DD-PBE0": 1.62, "HISS": 1.77, "HSE06, relaxed": 1.54}, "standard_deviation": {"r²SCAN": 0.29, "HSE06": 0.29, "DD-PBE0": 0.3, "HISS": 0.32, "HSE06, relaxed": 0.28}, "least": {"r²SCAN": 0.96, "HSE06": 1.03, "DD-PBE0": 1.08, "HISS": 1.18, "HSE06, relaxed": 1.04}, "most": {"r²SCAN": 1.79, "HSE06": 1.9, "DD-PBE0": 1.99, "HISS": 2.15, "HSE06, relaxed": 1.88}}, "log10 of the rate per second of the lowest hop found at charge 0 (from two H on metals to one H on metal and a hydroxyl), at 100 °C": {"sites": 7, "mean": {"r²SCAN": -0.4, "HSE06": -1.0, "DD-PBE0": -1.7, "HISS": -3.1, "HSE06, relaxed": -1.0}, "standard_deviation": {"r²SCAN": 5.3, "HSE06": 4.8, "DD-PBE0": 4.4, "HISS": 3.1, "HSE06, relaxed": 4.8}}, "log10 of the rate per second of the lowest hop found at charge 0 (from two H on metals to one H on metal and a hydroxyl), at 250 °C": {"sites": 7, "mean": {"r²SCAN": 3.4, "HSE06": 3.0, "DD-PBE0": 2.5, "HISS": 1.5, "HSE06, relaxed": 3.0}, "standard_deviation": {"r²SCAN": 3.9, "HSE06": 3.5, "DD-PBE0": 3.2, "HISS": 2.3, "HSE06, relaxed": 3.5}}, "log10 of the rate per second of the lowest hop found at charge 0 (from two H on metals to one H on metal and a hydroxyl), at 400 °C": {"sites": 7, "mean": {"r²SCAN": 5.6, "HSE06": 5.3, "DD-PBE0": 4.9, "HISS": 4.1, "HSE06, relaxed": 5.3}, "standard_deviation": {"r²SCAN": 3.1, "HSE06": 2.8, "DD-PBE0": 2.6, "HISS": 1.9, "HSE06, relaxed": 2.8}}, "log10 of the rate per second of the lowest hop found at charge 0 (H moves among the metals), at 100 °C": {"sites": 6, "mean": {"r²SCAN": 0.1, "HSE06": -0.1, "DD-PBE0": -0.5, "HISS": -1.6, "HSE06, relaxed": -0.1}, "standard_deviation": {"r²SCAN": 4.7, "HSE06": 5.0, "DD-PBE0": 5.0, "HISS": 5.5, "HSE06, relaxed": 5.0}}, "log10 of the rate per second of the lowest hop found at charge 0 (H moves among the metals), at 250 °C": {"sites": 6, "mean": {"r²SCAN": 3.8, "HSE06": 3.6, "DD-PBE0": 3.4, "HISS": 2.6, "HSE06, relaxed": 3.6}, "standard_deviation": {"r²SCAN": 3.4, "HSE06": 3.6, "DD-PBE0": 3.6, "HISS": 3.9, "HSE06, relaxed": 3.6}}, "log10 of the rate per second of the lowest hop found at charge 0 (H moves among the metals), at 400 °C": {"sites": 6, "mean": {"r²SCAN": 5.9, "HSE06": 5.7, "DD-PBE0": 5.5, "HISS": 4.9, "HSE06, relaxed": 5.7}, "standard_deviation": {"r²SCAN": 2.6, "HSE06": 2.8, "DD-PBE0": 2.8, "HISS": 3.1, "HSE06, relaxed": 2.8}}, "log10 of the rate per second of the lowest hop found at charge 0 (from two H on metals to H₂), at 100 °C": {"sites": 6, "mean": {"r²SCAN": -4.7, "HSE06": -5.9, "DD-PBE0": -7.0, "HISS": -8.9, "HSE06, relaxed": -5.9}, "standard_deviation": {"r²SCAN": 3.9, "HSE06": 4.0, "DD-PBE0": 4.1, "HISS": 4.4, "HSE06, relaxed": 3.9}}, "log10 of the rate per second of the lowest hop found at charge 0 (from two H on metals to H₂), at 250 °C": {"sites": 6, "mean": {"r²SCAN": 0.5, "HSE06": -0.4, "DD-PBE0": -1.2, "HISS": -2.5, "HSE06, relaxed": -0.3}, "standard_deviation": {"r²SCAN": 2.8, "HSE06": 2.9, "DD-PBE0": 3.0, "HISS": 3.1, "HSE06, relaxed": 2.8}}, "log10 of the rate per second of the lowest hop found at charge 0 (from two H on metals to H₂), at 400 °C": {"sites": 6, "mean": {"r²SCAN": 3.4, "HSE06": 2.7, "DD-PBE0": 2.1, "HISS": 1.0, "HSE06, relaxed": 2.7}, "standard_deviation": {"r²SCAN": 2.2, "HSE06": 2.2, "DD-PBE0": 2.3, "HISS": 2.4, "HSE06, relaxed": 2.2}}}